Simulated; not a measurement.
{"formula": "TiSnSe2", "space_group": "P6_3/mmc", "property": "band gap", "method": {"name": "HSE06, without phonons or spin–orbit coupling", "program": "dft", "known_error": "In our tests HSE06 left no gap in two magnets that are measured to have one of about 1 eV or more."}, "notes": ["The calculation keeps the crystal's symmetry, so it could miss a gap that needs orbitals or charges to order, or atoms to pair.", "The remaining notes are on the crystal's structure and ground state.", "Without a U, r²SCAN can turn an insulating sulfide or selenide with moments into a metal, as r²SCAN did GaV₄S₈ in our tests, though most such metals had no gap in HSE06 either.", "r²SCAN can give a metal moments that are too large, or that the real one lacks, and can choose the wrong order."], "caution": "The crystal's structure or ground state is in some doubt; see the notes after the results.", "structure": {"cell": {"a": 3.501, "c": 18.027}, "sites": [["Ti", "2c", "1/3", "2/3", 0.25], ["Sn", "2a", 0, 0, 0], ["Se", "4e", 0, 0, 0.1623]], "relaxed_in": "r²SCAN", "starting_structure": "a calculated one from the Alexandria database"}, "values": {"band_gap_eV": 0.0, "sizes_of_the_largest_moments_within_atomic_spheres_μB": {"Ti": 0.56}}, "ground_state": {"method": "r²SCAN", "program": "dft", "energy_above_hull_meV_per_atom": 85, "band_gap_eV": 0.0, "band_gap_with_spin_orbit_eV": 0.0, "magnetic_order": "ferromagnetic", "kind_of_order_is_decided_in_this_method": false}, "notes_on_the_results": {"notes": ["Neither spin has a gap at the Fermi level in HSE06.", "The remaining notes are on the crystal's structure and ground state.", "The magnetic order is undecided, since the lowest states are too close to rank with confidence."]}, "run_times": {"this_property": ["HSE06 single point with band energies, 2 runs (8 atoms, 128 k-points, bands at 5 k-points, spin-polarised): 83 s to 3.0 min each on 16 vCPUs (Intel Xeon).", "PBEsol+U single point, 2 runs (8 atoms, 16 k-points, spin-polarised): 6 to 8 s each on 4 vCPUs (Intel Xeon).", "PBEsol+U search for the lowest filling of the orbitals (8 atoms, 16 k-points, spin-polarised, light settings): 56 s on 4 vCPUs (Intel Xeon).", "Together these used 75 vCPU-minutes."]}}